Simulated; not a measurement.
{"formula": "LaY2Pt2", "space_group": "P4/mbm", "property": "optical response and colour of a metal", "method": {"name": "r²SCAN", "program": "dft", "known_error": "In our tests on 21 metals, its reflectance near 633 nm missed the measured one by 4 percentage points in the median, but by 19 to 28 in copper, TiN and AuAl₂, and in an earlier test by 38 in VN."}, "notes": ["The spectrum is that of independent particles, without local fields or spin–orbit coupling. The free electrons' damping isn't calculated, but taken as 0.1 eV. The transitions between bands are smeared by 0.1 eV, and their lifetimes, which would smooth peaks and dips, are left out.", "A reflectance is a flat surface's at normal incidence, and the colour is that of its mirror reflection in daylight. They and ε are means over polarisations. The film is free-standing and has that mean ε, and the sunlight is AM1.5G. The sphere is far smaller than the wavelength, and a value for a range is a mean over photon energy.", "r²SCAN misplaces the f levels of La, so the transitions from or to them are unreliable.", "The lowest plasmon is taken as the first energy at which ε₁ rises through zero with an ε₂ under 2, or under 5 if that zero is sharp. The strongest peak of energy loss can lie far higher. Over 8 eV ε₁ often grazes zero, so the plasmon can be many eV wide, and another zero could have counted. Its energy hasn't been tested against measurement."], "values": {"unscreened_plasma_energy_of_free_electrons_eV": 3.04, "polarisation_of_plasmon_and_onset": "none, as they are those of the mean ε", "lowest_plasmon_eV": 11.55, "interband_onset_eV": null, "reflectance_percent": {"450 nm": 47, "550 nm": 54, "633 nm": 61, "650 nm": 61}, "permittivity_at_633_nm": {"ε1": -6.0, "ε2": 19}, "interband_ε2": {"0.5 eV": 101, "0.75 eV": 51, "1 eV": 32, "1.25 eV": 29, "1.5 eV": 25, "2 eV": 17, "3 eV": 11, "5 eV": 8.0}, "plasmonic_quality_−ε1/ε2_at_633_nm": 0.33, "colour_CIELAB": {"L*": 79, "a*": 3, "b*": 8, "C*": 9}, "sunlight_absorbed_by_an_opaque_piece_percent": 40, "daylight_through_a_10_nm_film_percent": 31, "width_of_hyperbolic_range_eV": 0.0, "absorption_of_a_small_sphere_in_water_um2_per_um3": {"400 to 700 nm": 21, "700 to 1350 nm": 5.3}, "mean_interband_ε2_from_800_to_2500_nm": 42}, "structure": {"cell": {"a": 7.858, "c": 3.996}, "sites": [["La", "2a", 0, 0, 0], ["Y", "4h", 0.1561, 0.6561, 0.5], ["Pt", "4g", 0.3637, 0.8637, 0]], "relaxed_in": "r²SCAN", "starting_structure": "a calculated one from the Alexandria database"}, "ground_state": {"method": "r²SCAN", "program": "dft", "energy_above_hull_meV_per_atom": 93, "magnetic_order": "none"}, "notes_on_the_results": {"notes": ["The free electrons' plasma energy is 3.04 eV (3.0 across c and 3.1 along c). The mean ε₁ first rises through zero at 3.25 eV, but with an ε₂ of 8.4 that is too damped to count as a plasmon. The lowest zero that is sharp, or has little loss, is the plasmon at 11.55 eV.", "Up to 8 eV, the mean ε₂ of the transitions between bands has a local peak of 11 at 4.2 eV. It is already over 1 at 0.3 eV, the lowest energy that is looked at, so no onset is given. A clear window, in which it stays under 1 just above the plasmon, is looked for only where the plasmon lies under 5 eV.", "At 633 nm, depending on the polarisation, it reflects 58% across c and 67% along c, a contrast of 8 points by the unrounded values.", "The absorption of a small sphere of it in water has no strong, clear peak between 0.5 and 5 eV, but rises to 65 μm² per μm³ by 5 eV. The sphere's plasmon needs ε₁ near −3.5 and a small ε₂.", "From 1.43 eV to 1.82 eV, ε₁ is negative for one polarisation and positive for another, and that is the widest of several such stretches. But to count as hyperbolic it has to be larger in size than ε₂ in both, and no such range is 0.05 eV wide. Within that stretch it comes nearest at 1.76 eV, where ε is 1.1 + 22i across c and −15 + 15i along c."]}, "run_times": {"this_property": ["r²SCAN single point with independent-particle optics (10 atoms, 224 k-points, 112-point k-mesh for the optics, 205 bands, k·p interpolation between the k-points): 1.9 min on 4 vCPUs (AMD EPYC)."]}}